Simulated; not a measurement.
{"formula": "ZrO2", "space_group": "P2_1/c", "property": "a dopant's or impurity's charge states, levels and formation energy", "of": {"defect": "In on Zr's site"}, "series": ["Guests on Zr's site in ZrO2 (P2_1/c)", "In on Zr's site in different crystals"], "results": {"r²SCAN": {"method": {"name": "r²SCAN supercell at one k-point, searched from several starting structures in PBEsol, corrected for its size, and set against HSE06's band edges, with the energies of the states that are stable or nearly so from a larger supercell of 144 atoms", "program": "VASP 6.6.1 for the supercells and the alignment of the band edges, and our DFT code for the host's permittivities, gap in HSE06 and competing phases, with our own scripts for the search, the relaxations and the size correction", "known_error": "As it's run here, 23 levels of single acceptors were 0.20 eV from measured ones on average, or 48% of their mean depth, and mostly too deep. It gave no value for 1 more, which may be the harder ones. The tests of the method as it's run here weren't blind: the calculation, and our rules for which values count, were refined after results on those cases had been seen, though nothing was fitted to them. With earlier builds and no larger supercell, a blind test missed our pass mark on 15 acceptors, whose depths were 0.20 eV from measured ones on average (75% of the mean depth), and mostly too large. Formation energies were checked only for 8 interstitial 3d metals in Si, and were 0.43 eV (16%) from measured ones on average, and mostly too low.", "formation_energies": "They are VASP's, all lowered by 0.07 eV, which is our DFT code's difference from it on single points at a charge of −1, each with its own elements. That is because VASP's PAW files here are lighter."}, "values": {"host_band_gap_in_HSE06_eV": 5.21, "stable_charges": [1, -1], "further_charges_may_be_stable": true, "transition_levels": [{"charges": "+1/-1", "above_valence_band_eV": 0.81, "below_conduction_band_eV": 4.4}], "formation_energy_with_fermi_level_at_valence_band_top_eV": {"-1": 2.93}, "formation_energy_with_fermi_level_in_mid_gap_eV": 0.32, "growth_for_these_energies": {"favours_the_defect": "most", "chemical_potentials_from_elements_at_0_K_eV": {"In": -2.98, "Zr": -9.04}, "in_equilibrium_with": ["O₂ gas at 1000 K and 1 bar", "solid In₂O₃ from the Materials Project"]}}, "bader_charges": {"method": "Bader's partition of r²SCAN's density in our DFT code, on VASP's structures and spins, in units of e. They are usually much smaller than formal charges.", "by_the_cell's_charge": {"+2": {"guest": 2.03, "atom_that_it_replaces": 2.69, "nearest_neighbours": [{"element": "O", "count": 7, "mean_charge": -1.09, "in_the_perfect_crystal": -1.35}]}, "+1": {"guest": 2.03, "atom_that_it_replaces": 2.69, "nearest_neighbours": [{"element": "O", "count": 7, "mean_charge": -1.17, "in_the_perfect_crystal": -1.35}]}, "−1": {"guest": 2.03, "atom_that_it_replaces": 2.69, "nearest_neighbours": [{"element": "O", "count": 7, "mean_charge": -1.34, "in_the_perfect_crystal": -1.35}]}}}, "second_code": {"method": "Our DFT code repeated the stable states in r²SCAN as single points on VASP's structures and spins, with its own PAW files and its own energies of the elements. It then searched each for a lower electronic state, with the spin free and the atoms held. The structures, the band edges, any change in a larger supercell and any hydrogen-like estimate are taken from the first calculation, so those aren't checked.", "levels_above_valence_band": {"(+1/−1)": {"VASP_eV": 0.81, "dft_eV": 0.82, "difference_as_percent_of_the_gap": 0.2}}, "formation_energy_from_the_elements_in_mid_gap": {"VASP_eV": 6.46, "dft_eV": 6.38, "difference_as_percent": -1.1}, "search_by_charge": {"+2": "It found no state more than 0.05 eV lower.", "+1": "It found no state more than 0.05 eV lower.", "−1": "It found no state more than 0.05 eV lower."}}}, "HSE06": {"method": {"name": "HSE06 supercell at one k-point, with the atoms relaxed from where r²SCAN left them after a search in PBEsol, and corrected for its size, with r²SCAN's changes of energy in a larger supercell of 144 atoms", "program": "Our DFT code, after the semilocal runs in VASP 6.6.1, with our own scripts for the search, the relaxations and the size correction", "known_error": "As it's run here, 22 levels of single acceptors were 0.12 eV from measured ones on average, or 29% of their mean depth. It gave no value for 2 more, which may be the harder ones. The tests of the method as it's run here weren't blind: the calculation, and our rules for which values count, were refined after results on those cases had been seen, though nothing was fitted to them."}, "values": {"host_band_gap_eV": 5.29, "stable_charges": [1, -1], "further_charges_may_be_stable": true, "transition_levels": [{"charges": "+1/-1", "above_valence_band_eV": 0.95, "below_conduction_band_eV": 4.33}]}}, "DD-RSH-CAM": {"method": {"name": "DD-RSH-CAM supercell at one k-point, with the atoms relaxed from where r²SCAN left them after a search in PBEsol, and corrected for its size, with r²SCAN's changes of energy in a larger supercell of 144 atoms", "program": "Our DFT code, after the semilocal runs in VASP 6.6.1, with our own scripts for the search, the relaxations and the size correction", "known_error": "As it's run here, 20 levels of single acceptors were 0.53 eV from measured ones on average, or 122% of their mean depth, and mostly too deep. We count that as a miss. It gave no value for 4 more, which may be the harder ones. The tests of the method as it's run here weren't blind: the calculation, and our rules for which values count, were refined after results on those cases had been seen, though nothing was fitted to them."}, "values": {"host_band_gap_eV": 6.33, "stable_charges": [1, -1], "further_charges_may_be_stable": true, "transition_levels": [{"charges": "+1/-1", "above_valence_band_eV": 1.64, "below_conduction_band_eV": 4.69}]}}}, "formation_energy_from_the_elements_in_mid_gap": {"about": "The guest comes from its element at 0 K, and any atom that it replaces returns to its own, so no compound limits their chemical potentials. The Fermi level is in the middle of HSE06's gap, and each method has its own lowest charge there. The elements have r²SCAN's structures and magnetic orders in each method, but for weak moments and moves worth under 0.05 eV, and any change that r²SCAN found in a larger supercell is added in each. Unless it's noted otherwise, the r²SCAN and rev-vdW-DF2 values are VASP's, shifted by our DFT code's difference from it on single points in r²SCAN. The HSE06 value comes from the same code and supercells as its levels, with no dispersion forces. The rev-vdW-DF2 value comes from single points in VASP on r²SCAN's structures and spins, at each charge within 0.5 eV of the lowest in r²SCAN. HSE06's and rev-vdW-DF2's formation energies haven't been checked against measurements. HSE06's value rests on elemental Zr, and a hybrid is poorly suited to a metal with partly filled d bands.", "r²SCAN": {"program": "VASP, shifted towards our DFT code", "charge": -1, "energy_eV": 6.38}, "HSE06": {"program": "our DFT code", "charge": -1, "energy_eV": 6.63, "by_charge_with_fermi_level_at_valence_band_top_eV": {"+1": 7.36, "−1": 9.27}}, "rev-vdW-DF2": {"program": "VASP, shifted towards our DFT code", "charge": -1, "energy_eV": 6.29}, "agreement": {"on_the_sign": "they agree", "spread_eV": 0.34, "spread_as_percent_of_the_mean_size": 5}}, "explaining_quantities": {"about": "These are for the first supercell, and the charges that came out stable, except those whose energy is only an estimate. Each functional relaxes from the last one's structure, and stops once it's predicted to gain under 8 meV more (16 in r²SCAN, after its first step), so distances may be a few hundredths of an Å off its own minimum, or still the last one's. One k-point can split bonds that should be equal, by as much as 6% for a soft centre in a narrow gap, and so a splitting of that size doesn't show a real distortion. A guest's move off its site may be false too. Orbitals are Kohn–Sham ones at the supercell's one k-point, which misses the band edges, and count from that functional's own valence-band top with no correction for the cell's charge, so they aren't transition levels. The nearest atoms needn't all be bonded.", "host_band_edges_on_r²SCAN's_structure_with_the_mean_potentials_aligned": {"r²SCAN": {"valence_band_top_eV": 0.0, "conduction_band_bottom_eV": 4.15}, "HSE06": {"valence_band_top_eV": -0.7, "conduction_band_bottom_eV": 4.51}}, "host_static_permittivity_in_r²SCAN_principal_values": [16.5, 22.8], "r²SCAN": {"moments_and_shares": "within VASP's atomic spheres", "nearest_atoms_of_the_replaced_atom_Å": {"O": [2.06, 2.07, 2.15, 2.16, 2.17, 2.26, 2.26]}, "by_charge": {"+2": {"is_settled": false, "nearest_atoms_Å": {"O": [2.11, 2.13, 2.14, 2.16, 2.22, 2.3, 2.3]}, "guest_off_its_site_Å": 0.34, "largest_move_of_a_host_atom_Å": 0.98, "the_cell's_moment_μB": 1, "moment_on_the_guest_μB": 0.0, "highest_filled_orbital": {"eV": -0.08, "percent_on_the_guest": 0}, "lowest_empty_orbital": {"eV": 0.63, "percent_on_the_guest": 0}}, "+1": {"nearest_atoms_Å": {"O": [2.09, 2.17, 2.19, 2.23, 2.25, 2.41]}, "guest_off_its_site_Å": 0.2, "largest_move_of_a_host_atom_Å": 0.98, "the_cell's_moment_μB": 0, "highest_filled_orbital": {"eV": 0.05, "percent_on_the_guest": 1}, "lowest_empty_orbital": {"eV": 3.58, "percent_on_the_guest": 0}}, "-1": {"nearest_atoms_Å": {"O": [2.12, 2.18, 2.23, 2.25, 2.28, 2.37]}, "guest_off_its_site_Å": 0.05, "largest_move_of_a_host_atom_Å": 0.09, "the_cell's_moment_μB": 0, "highest_filled_orbital": {"eV": -0.02, "percent_on_the_guest": 0}, "lowest_empty_orbital": {"eV": 4.34, "percent_on_the_guest": 0}}}}, "HSE06": {"moments_and_shares": "Hirshfeld's and Voronoi's, in our DFT code", "nearest_atoms_of_the_replaced_atom_Å": {"O": [2.06, 2.06, 2.15, 2.15, 2.17, 2.26, 2.27]}, "by_charge": {"+3": {"is_settled": false, "nearest_atoms_Å": {"O": [2.12, 2.12, 2.13, 2.17, 2.23, 2.24, 2.41]}, "guest_off_its_site_Å": 0.34, "largest_move_of_a_host_atom_Å": 1.23, "the_cell's_moment_μB": 0, "highest_filled_orbital": {"eV": -0.1, "percent_on_the_guest": 0}, "lowest_empty_orbital": {"eV": 4.57, "percent_on_the_guest": 0}}, "+2": {"is_settled": false, "nearest_atoms_Å": {"O": [2.11, 2.11, 2.12, 2.16, 2.2, 2.21, 2.47]}, "guest_off_its_site_Å": 0.4, "largest_move_of_a_host_atom_Å": 1.36, "the_cell's_moment_μB": 1, "moment_on_the_guest_μB": 0.01, "highest_filled_orbital": {"eV": -0.09, "percent_on_the_guest": 0}, "lowest_empty_orbital": {"eV": 2.41, "percent_on_the_guest": 1}}, "+1": {"nearest_atoms_Å": {"O": [2.11, 2.17, 2.19, 2.23, 2.27, 2.41]}, "guest_off_its_site_Å": 0.22, "largest_move_of_a_host_atom_Å": 0.99, "the_cell's_moment_μB": 0, "highest_filled_orbital": {"eV": 0.04, "percent_on_the_guest": 1}, "lowest_empty_orbital": {"eV": 5.14, "percent_on_the_guest": 0}}, "-1": {"nearest_atoms_Å": {"O": [2.11, 2.13, 2.19, 2.23, 2.24, 2.3, 2.39]}, "guest_off_its_site_Å": 0.05, "largest_move_of_a_host_atom_Å": 0.09, "the_cell's_moment_μB": 0, "highest_filled_orbital": {"eV": -0.01, "percent_on_the_guest": 0}, "lowest_empty_orbital": {"eV": 5.48, "percent_on_the_guest": 0}}}}, "DD-RSH-CAM": {"moments_and_shares": "Hirshfeld's and Voronoi's, in our DFT code", "nearest_atoms_of_the_replaced_atom_Å": {"O": [2.05, 2.07, 2.14, 2.14, 2.16, 2.27, 2.29]}, "by_charge": {"+3": {"is_settled": false, "nearest_atoms_Å": {"O": [2.11, 2.12, 2.13, 2.18, 2.23, 2.24, 2.38]}, "guest_off_its_site_Å": 0.34, "largest_move_of_a_host_atom_Å": 1.26, "the_cell's_moment_μB": 0, "highest_filled_orbital": {"eV": -0.12, "percent_on_the_guest": 0}, "lowest_empty_orbital": {"eV": 5.81, "percent_on_the_guest": 1}}, "+2": {"is_settled": false, "nearest_atoms_Å": {"O": [2.09, 2.12, 2.17, 2.19, 2.2, 2.51]}, "guest_off_its_site_Å": 0.42, "largest_move_of_a_host_atom_Å": 1.45, "the_cell's_moment_μB": 1, "moment_on_the_guest_μB": 0.01, "highest_filled_orbital": {"eV": -0.08, "percent_on_the_guest": 0}, "lowest_empty_orbital": {"eV": 3.94, "percent_on_the_guest": 1}}, "+1": {"nearest_atoms_Å": {"O": [2.09, 2.11, 2.15, 2.2, 2.21, 2.27, 2.42]}, "guest_off_its_site_Å": 0.24, "largest_move_of_a_host_atom_Å": 0.99, "the_cell's_moment_μB": 0, "highest_filled_orbital": {"eV": 0.02, "percent_on_the_guest": 0}, "lowest_empty_orbital": {"eV": 6.26, "percent_on_the_guest": 0}}, "-1": {"nearest_atoms_Å": {"O": [2.11, 2.13, 2.19, 2.22, 2.22, 2.32, 2.4]}, "guest_off_its_site_Å": 0.05, "largest_move_of_a_host_atom_Å": 0.1, "the_cell's_moment_μB": 0, "highest_filled_orbital": {"eV": -0.01, "percent_on_the_guest": 0}, "lowest_empty_orbital": {"eV": 6.52, "percent_on_the_guest": 0}}}}}, "structure": {"host": {"relaxed_in": "r²SCAN", "relaxed_by": "our DFT code", "cell": {"a": 5.153, "b": 5.225, "c": 5.33, "beta": 99.41}, "sites": [["Zr", "4e", 0.2239, 0.0421, 0.2903], ["O", "4e", 0.0504, 0.7427, 0.5221], ["O", "4e", 0.4311, 0.167, 0.6554]], "starting_structure": "a measured one from the Crystallography Open Database"}, "defect_in_r²SCAN": {"supercell_vectors_Å": [[6.014, -5.225, -5.27], [6.014, 5.225, -5.27], [3.43, 0.0, 10.51]], "the_16_nearest_atoms_from_the_guest_by_charge_Å": {"+2, not settled": [["O", -0.4, -1.43, -1.5], ["O", -1.43, 1.24, 0.99], ["O", -0.86, -1.56, 1.18], ["O", 1.07, 0.72, 1.73], ["O", -0.75, 1.19, -1.71], ["O", 2.24, -0.27, -0.42], ["O", 1.91, 1.0, -0.8], ["Zr", -1.95, -2.58, -0.49], ["Zr", -2.44, -0.4, 2.17], ["O", -3.15, -1.04, 0.27], ["Zr", -1.94, 2.71, -0.5], ["Zr", -0.1, 2.26, 2.51], ["Zr", -1.48, -0.35, -3.12], ["Zr", 2.82, -0.25, 2.19], ["O", 1.65, -1.86, 2.71], ["Zr", 0.68, 2.3, -2.81]], "+1": [["O", -0.63, -1.38, -1.44], ["O", 1.87, -0.89, 0.34], ["O", 1.19, 1.79, 0.29], ["O", -1.05, -1.42, 1.29], ["O", -1.48, 1.27, 1.1], ["O", -0.92, 1.26, -1.63], ["O", 1.17, 1.24, 1.7], ["Zr", -2.17, -2.46, -0.37], ["Zr", 2.67, -0.29, 2.21], ["Zr", -1.71, -0.27, -3.03], ["Zr", -2.62, -0.29, 2.3], ["Zr", -2.1, 2.78, -0.36], ["O", -3.39, -0.99, 0.43], ["Zr", -0.42, 2.42, 2.65], ["O", 1.34, -1.64, 2.98], ["Zr", 0.44, 2.42, -2.72]], "-1": [["O", 1.81, -1.04, 0.27], ["O", 1.15, 1.63, -0.74], ["O", -0.7, -1.46, -1.46], ["O", 0.75, 0.7, 1.98], ["O", -1.63, 1.18, 1.0], ["O", -1.13, -1.56, 1.21], ["O", -1.21, 1.12, -1.71], ["Zr", 2.47, -0.4, 2.18], ["Zr", -2.25, -2.56, -0.44], ["Zr", -0.44, 2.2, 2.61], ["Zr", 0.42, 2.2, -2.64], ["Zr", -2.23, 2.63, -0.43], ["Zr", -2.68, -0.39, 2.19], ["Zr", -1.82, -0.39, -3.06], ["O", -3.44, -1.03, 0.26], ["O", 1.29, -1.94, 2.89]]}}}, "notes": {"on all the methods": ["Charges from +3 to −3 were calculated, in a supercell of 72 atoms whose images lie 9.6 Å apart. There, at one mean-value k-point, away from Γ, VASP relaxed 118 defect structures with PBEsol, and then, with r²SCAN, the best at each charge that the defect held. A relaxation stops, often at its first step in the second functional, once it is predicted to gain under 4 meV more in the first or 8 meV in the second (16 after its first step), and that gain is counted. One that runs out of steps may have up to 50 meV left. The size correction (after Kumagai and Oba) uses a static permittivity of 17 to 23 by axis. Of the structures in PBEsol, 28 began from random distortions, at charges of +2, +1 and −1, and 24 of these came to no usable end. Where PBEsol left other forms near the best there, the lowest few were relaxed in r²SCAN too. Last, at +1, 16 in PBEsol began with two of the host's O atoms joined. That stage found no clearly lower state that is counted.", "Only the nearest neighbours are listed, so longer bonds may be left out.", "Every value leaves out spin–orbit coupling, which in r²SCAN hardly changes the host's gap.", "The host was relaxed with its symmetry kept. On a coarser k-mesh that both codes took, VASP's gap with the supercell's PAW files differs from our DFT code's in HSE06 by +0.003 eV (+0.1%), and in DD-RSH-CAM by +0.014 eV (+0.2%).", "DD-RSH-CAM's share of exact exchange comes from the electronic permittivity in r²SCAN, and wasn't made self-consistent. Fitted to the screening in the random-phase approximation on r²SCAN's bands, its inverse range is 1.47 Å⁻¹.", "The search can still miss a lower structure. In 91 settled defects of a random sample, twelve further random starting structures at each charge that they held lowered the least energy at some Fermi level by over 0.1 eV in 11, in r²SCAN's first supercell. The median of those falls was 0.4 eV (17% of the gap), and the largest 1.9 eV. Counting unstable charges too, 27 of 424 states fell by over 0.1 eV. This record's values include no such further random structures.", "To scale any error here, 0.1 eV is 1.9% of this crystal's gap in HSE06. The tests and other runs of ours that the methods' notes cite mostly used earlier builds of the programs."], "on r²SCAN": ["Aligned by the mean electrostatic potential, HSE06's valence-band top lies 0.70 eV below r²SCAN's, and its conduction-band bottom 0.36 eV above r²SCAN's, whose gap is 4.15 eV with the supercell's settings. Unless it is said below, a deep level stays put while those edges move, so its depth changes by that edge's shift.", "With r²SCAN, VASP also relaxed the states that are stable or nearly so in a larger supercell, of 144 atoms whose images lie 12.5 Å apart, and corrected them likewise. That changed their energies by +0.03 eV at +2, +0.08 eV at +1, −0.01 eV at 0 with the hole trapped and 0.00 eV at −1. The results include those changes, while the structures and the relaxation that follows a capture are the first cell's. Any other charge takes the change of the nearest one that was repeated without a trapped carrier. Counting from the valence-band top, the first cell alone gave (+2/+1) at 0.23 eV; (+1/−1) at 0.85 eV. Not all of that is settled.", "The level (+1/−1) takes more than one electron at once, but there the charge 0 lies 0.00 eV higher with its hole self-trapped (and its self-interaction taken out), so near that a negative U isn't shown.", "At a charge of −1, it has 7 O at 2.10 to 2.37 Å, where Zr had 7 O at 2.05 to 2.27 Å. At a charge of +1, it has 7 O at 2.09 to 2.41 Å, where Zr had 7 O at 2.05 to 2.27 Å, and one O atom has moved 1.0 Å off its site, and two O have formed a bond of 1.51 Å. At a charge of +2, with one unpaired electron and 73% of the atoms' spin on two O, it has 7 O at 2.11 to 2.30 Å, where Zr had 7 O at 2.05 to 2.27 Å, and lies 0.3 Å off the site, and one O atom has moved 1.0 Å off its site, and two O have formed a bond of 1.37 Å.", "The following capture's numbers are only for information, and aren't settled, since one of its two states is never stable. At a charge of 0 the defect can capture an electron from the conduction-band bottom, which frees 4.40 eV. The atoms then move, by 2.3 amu^½ Å in mass-weighted distance, and give 1.11 eV to phonons, so the emission peaks at 3.30 eV. Of that relaxation, 0.34 eV is the correction for the cell's size, mostly for the ions' polarisation beyond it. The motion and its forces are only those within the cell. By the forces that set off that motion, the phonons' mean energy is 52 meV, and so the Huang–Rhys factor is 21. That makes the band 0.56 eV wide at half its height in the cold, and 0.65 eV at 300 K. The two states' parabolas cross 2.5 eV up, which is the classical barrier to capture without light. Any error in HSE06's gap passes into these energies. This capture is at the level (0/−1), 0.80 eV above the valence-band top and 4.40 eV below the conduction-band bottom. That isn't among the levels above, since the state at a charge of 0 misses being stable by 0.00 eV where it comes nearest. In that state the hole traps itself. 73% of its orbital is on one O, with 6% on another O nearby. The first O's 2 bonds to Zr, of 2.02 to 2.11 Å, lengthen by 0.14 Å, and its bond to In, of 2.12 Å, lengthens by 0.06 Å.", "At a charge of +2 the last hole lies on the host, is repelled by the defect, and is bound by less than the valence-band top moves from r²SCAN to HSE06, so that charge isn't counted. Whether a charge more positive than +1 is stable isn't known, since that turns on an energy that this method can't give.", "These numbers aren't settled, and are only for information. With the Fermi level at the valence-band top, the formation energy came out at 1.03 eV at a charge of +2. Counted from the valence-band top, the runs put the level (+2/+1) at 0.28 eV.", "With the Fermi level at the valence-band top, the formation energy is 2.12 eV at a charge of 0. By these runs that charge is never stable.", "O₂ is taken as no richer than at 1000 K and 1 bar, and all else is at 0 K. With the Fermi level less than 2.28 eV below the conduction-band bottom its energy is below zero, so it would form until it had pushed the Fermi level back.", "HSE06 often makes so wide a gap too narrow, by a few tenths of an eV or, in the widest, by over 2 eV, so levels may lie further from one edge or both than is given, and one just inside the true gap may be missed. The edges' error also passes into the formation energies of charged states, and of those with a shallow or localised carrier.", "The chemical potentials rest on energies at 0 K in r²SCAN, by our DFT code, of the elements, the host and any competing phases, each relaxed within its symmetry and searched for lower magnetic states in small cells. Those phases were picked from lists of known and predicted crystals by earlier calculations and learned potentials' estimates, so one may have been missed. Unmeasured cells that seem to be only the host with a little of the guest weren't counted.", "Between the charges +2 and +1 this In's Bader charge changes by only 0.01 e, so the carriers that make that difference probably lie mostly on the host's atoms.", "Between the charges +1 and −1 this In's Bader charge changes by only 0.01 e, so the carriers that make that difference probably lie mostly on the host's atoms.", "This In has no valence electron left to give once the defect's charge is −1, so at +1 the further holes are on the host's atoms."], "on HSE06": ["Our DFT code then relaxed the perfect cell and five of the defect's structures in HSE06, on the same lattice. The perfect cell's atoms moved by up to 0.01 Å, which gained 0.04 eV, and the defect's structures were given the same moves beforehand. The valence-band top and the gap of 5.29 eV are HSE06's by our DFT code for the crystal's own cell, whose atoms were relaxed likewise, but on a k-mesh and with its symmetry kept. That widened the gap by 0.08 eV.", "A charge of +3 or +2 isn't counted, since in r²SCAN the last carrier at +2 lies on the host, and is repelled by the defect.", "At each structure's end our DFT code searched for a lower electronic state, with the net spin free. The atoms were held in that search, so it can miss a state that is lower only once they have moved. For the states that count it found none more than 0.03 eV lower.", "With r²SCAN, VASP also relaxed the states that are stable or nearly so in a larger supercell, of 144 atoms whose images lie 12.5 Å apart, and corrected them likewise. That changed their energies by +0.03 eV at +2, +0.08 eV at +1, −0.01 eV at 0 and 0.00 eV at −1. HSE06 wasn't run in that cell, and its energies at those charges are given the same changes. Any other charge takes the change of the nearest one that was repeated without a trapped carrier. Where its own hole is spread and not trapped, that state takes the change of the one without it.", "As the Fermi level rises through the gap, the defect's charge seems to go from +3 to +2, then +1, then −1. (+3/+2) isn't settled, and came out 0.12 eV above the valence-band top and 5.16 eV below the conduction-band bottom. (+2/+1) isn't settled, and came out 0.45 eV above the valence-band top and 4.84 eV below the conduction-band bottom. (+1/−1) lies 0.95 eV above the valence-band top and 4.33 eV below the conduction-band bottom. It takes more than one electron at once (negative U), and there the charge 0 lies 0.32 eV higher.", "Counting from the valence-band top, the study from r²SCAN's energies, in HSE06's gap of 5.21 eV on r²SCAN's structure, has (+2/+1) at 0.28 eV; (+1/−1) at 0.81 eV. Not all of that study's levels are settled.", "At a charge of −1, it has 7 O at 2.11 to 2.39 Å, where Zr had 7 O at 2.05 to 2.27 Å. At a charge of +1, it has 7 O at 2.10 to 2.41 Å, where Zr had 7 O at 2.05 to 2.27 Å, and one O atom has moved 1.0 Å off its site, and two O have formed a bond of 1.48 Å. At a charge of +2, with one unpaired electron and 88% of the atoms' spin on two O, it has 7 O at 2.11 to 2.47 Å, where Zr had 7 O at 2.05 to 2.27 Å, and lies 0.4 Å off the site, and one O atom has moved 1.4 Å off its site, and two O have formed a bond of 1.30 Å. At a charge of +3, it has 7 O at 2.12 to 2.41 Å, where Zr had 7 O at 2.05 to 2.27 Å, and lies 0.3 Å off the site, and one O atom has moved 1.2 Å off its site, and two O have formed a bond of 1.43 Å.", "The defect's own relaxation in HSE06 gained 1.48 eV at +3, 0.25 eV at +2, 0.04 eV at +1, 0.03 eV at 0 and 0.02 eV at −1.", "The following capture's numbers are only for information, and aren't settled, since one of its two states isn't counted as stable. At a charge of 0 the defect can capture an electron from the conduction-band bottom, which frees 4.66 eV. Of that relaxation, 0.35 eV is the correction for the cell's size, mostly for the ions' polarisation beyond it. The motion and its forces are only those within the cell. By the forces that set off that motion, the phonons' mean energy is 51 meV, and so the Huang–Rhys factor is 26. That makes the band 0.61 eV wide at half its height in the cold, and 0.70 eV at 300 K. The two states' parabolas cross 2.1 eV up, which is the classical barrier to capture without light. Any error in HSE06's gap passes into these energies. This capture is at the level (0/−1), 0.63 eV above the valence-band top and 4.66 eV below the conduction-band bottom. That isn't among the levels above, since the state at a charge of 0 misses being stable by 0.32 eV where it comes nearest. In that state, with one unpaired electron and 80% of the atoms' spin on one O, it has 7 O at 2.10 to 2.40 Å, where Zr had 7 O at 2.05 to 2.27 Å.", "That near the valence-band top, and at so high a charge, (+3/+2) may not lie in the gap at all, given the error of the correction for the cell's size.", "HSE06 often makes so wide a gap too narrow, by a few tenths of an eV or, in the widest, by over 2 eV, so levels may lie further from one edge or both than is given, and one just inside the true gap may be missed.", "The search can miss holes that are trapped on separate anions, and the hybrid was given a further start for them only where its notes say so, on one choice of atoms. So a state with several holes may lie lower than any here, by some tenths of an eV or more, which would move or add levels on the valence band's side.", "This In has no valence electron left to give once the defect's charge is −1, so at +1 and +3 the further holes are on the host's atoms."], "on DD-RSH-CAM": ["Our DFT code then relaxed the perfect cell and five of the defect's structures in DD-RSH-CAM, on the same lattice. The perfect cell's atoms moved by up to 0.06 Å, which gained 0.17 eV, and the defect's structures were given the same moves beforehand. The valence-band top and the gap of 6.33 eV are DD-RSH-CAM's by our DFT code for the crystal's own cell, whose atoms were relaxed likewise, but on a k-mesh and with its symmetry kept. That widened the gap by 0.17 eV. DD-RSH-CAM's share of exact exchange falls from 100% at short range to 21% at long range, which is the inverse of the crystal's electronic permittivity, and is half way between at 0.3 Å. Where a band edge is made of d levels whose shell isn't full, DD-RSH-CAM's gap can be far too wide: by 1 to 3 eV in the monoxides from MnO to NiO (Liu et al., 2020, J. Phys.: Condens. Matter 32, 015502). In our tests it is 0.7 eV too wide in TiO₂, whose shell is empty, and in LiCoO₂, whose cobalt has no moment, it is 6.5 eV where HSE06 gives 4.2.", "A charge of +3 or +2 isn't counted, since in r²SCAN the last carrier at +2 lies on the host, and is repelled by the defect.", "At each structure's end our DFT code searched for a lower electronic state, with the net spin free. The atoms were held in that search, so it can miss a state that is lower only once they have moved. For the states that count it found none more than 0.03 eV lower.", "With r²SCAN, VASP also relaxed the states that are stable or nearly so in a larger supercell, of 144 atoms whose images lie 12.5 Å apart, and corrected them likewise. That changed their energies by +0.03 eV at +2, +0.08 eV at +1, −0.01 eV at 0 and 0.00 eV at −1. DD-RSH-CAM wasn't run in that cell, and its energies at those charges are given the same changes. Any other charge takes the change of the nearest one that was repeated without a trapped carrier. Where its own hole is spread and not trapped, that state takes the change of the one without it.", "As the Fermi level rises through the gap, the defect's charge seems to go from +3 to +2, then +1, then −1. (+3/+2) isn't settled, and came out 0.71 eV above the valence-band top and 5.62 eV below the conduction-band bottom. (+2/+1) isn't settled, and came out 1.22 eV above the valence-band top and 5.11 eV below the conduction-band bottom. (+1/−1) lies 1.64 eV above the valence-band top and 4.69 eV below the conduction-band bottom. It takes more than one electron at once (negative U), and there the charge 0 lies 0.12 eV higher.", "Counting from the valence-band top, the study from r²SCAN's energies, in HSE06's gap of 5.2 eV, has (+2/+1) at 0.28 eV; (+1/−1) at 0.81 eV. That puts (+2/+1) 4.92 eV and (+1/−1) 4.40 eV below HSE06's conduction-band bottom. Not all of that study's levels are settled.", "At a charge of −1, it has 7 O at 2.11 to 2.40 Å, where Zr had 7 O at 2.05 to 2.30 Å. At a charge of +1, it has 7 O at 2.09 to 2.42 Å, where Zr had 7 O at 2.05 to 2.30 Å, and one O atom has moved 1.0 Å off its site, and two O have formed a bond of 1.46 Å. At a charge of +2, with one unpaired electron and 91% of the atoms' spin on two O, it has 7 O at 2.09 to 2.51 Å, where Zr had 7 O at 2.05 to 2.30 Å, and lies 0.4 Å off the site, and one O atom has moved 1.5 Å off its site, and two O have formed a bond of 1.28 Å. At a charge of +3, it has 7 O at 2.11 to 2.38 Å, where Zr had 7 O at 2.05 to 2.30 Å, and lies 0.3 Å off the site, and one O atom has moved 1.3 Å off its site, and two O have formed a bond of 1.41 Å.", "The defect's own relaxation in DD-RSH-CAM gained 2.39 eV at +3, 0.46 eV at +2, 0.06 eV at +1, 0.05 eV at 0 and 0.01 eV at −1.", "The following capture's numbers are only for information, and aren't settled, since one of its two states isn't counted as stable. At a charge of 0 the defect can capture an electron from the conduction-band bottom, which frees 4.81 eV. The atoms then move, by 2.8 amu^½ Å in mass-weighted distance, and give 1.46 eV to phonons, so the emission peaks at 3.36 eV. Of that relaxation, 0.36 eV is the correction for the cell's size, mostly for the ions' polarisation beyond it. The motion and its forces are only those within the cell. By the forces that set off that motion, the phonons' mean energy is 51 meV, and so the Huang–Rhys factor is 28. That makes the band 0.64 eV wide at half its height in the cold, and 0.74 eV at 300 K. The two states' parabolas cross 1.9 eV up, which is the classical barrier to capture without light. Any error in DD-RSH-CAM's gap passes into these energies. This capture is at the level (0/−1), 1.52 eV above the valence-band top and 4.81 eV below the conduction-band bottom. That isn't among the levels above, since the state at a charge of 0 misses being stable by 0.12 eV where it comes nearest. In that state, with one unpaired electron and 86% of the atoms' spin on one O, it has 7 O at 2.10 to 2.41 Å, where Zr had 7 O at 2.05 to 2.30 Å.", "The search can miss holes that are trapped on separate anions, and the hybrid was given a further start for them only where its notes say so, on one choice of atoms. So a state with several holes may lie lower than any here, by some tenths of an eV or more, which would move or add levels on the valence band's side.", "This In has no valence electron left to give once the defect's charge is −1, so at +1 and +3 the further holes are on the host's atoms."]}, "run_times": ["HSE06 single point, with a search for lower states, in our DFT code (72 atoms): 295 s on 8 vCPUs (AMD EPYC).", "HSE06 relaxation, with a search for lower states, in our DFT code (72 atoms): 188 s on 8 vCPUs (AMD EPYC).", "HSE06 band edges of the host in our DFT code (12 atoms): 12 s on 16 vCPUs (AMD EPYC).", "HSE06 relaxation of the host's own cell in our DFT code (12 atoms): 41 s on 8 vCPUs (AMD EPYC).", "HSE06 band edges of the host in our DFT code (12 atoms): 31 s on 8 vCPUs (Intel Xeon).", "HSE06 relaxation, with a search for lower states, in our DFT code, 6 runs (72 atoms): 14 to 43 s each on one H200.", "DD-RSH-CAM single point, with a search for lower states, in our DFT code (72 atoms): 439 s on 8 vCPUs (AMD EPYC).", "DD-RSH-CAM relaxation, with a search for lower states, in our DFT code (72 atoms): 479 s on 8 vCPUs (AMD EPYC).", "DD-RSH-CAM band edges of the host in our DFT code (12 atoms): 20 s on 16 vCPUs (AMD EPYC).", "DD-RSH-CAM relaxation of the host's own cell in our DFT code (12 atoms): 230 s on 8 vCPUs (Intel Xeon).", "DD-RSH-CAM band edges of the host in our DFT code (12 atoms): 51 s on 8 vCPUs (AMD EPYC).", "DD-RSH-CAM relaxation, with a search for lower states, in our DFT code, 6 runs (72 atoms): 20 to 50 s each on one H200.", "HSE06 single point, with a search for lower states, in our DFT code (72 atoms): 9 s on one H200.", "DD-RSH-CAM single point, with a search for lower states, in our DFT code (72 atoms): 14 s on one H200.", "HSE06 single point of a reference in our DFT code, 2 runs (1 to 2 atoms): 26 to 41 s each on 8 vCPUs (AMD EPYC).", "r²SCAN single point, with a search for lower states, in our DFT code, 4 runs (72 atoms): 36 to 78 s each on 8 vCPUs (AMD EPYC).", "r²SCAN single point of a reference in our DFT code, 2 runs (1 to 2 atoms): 4 to 8 s each on 8 vCPUs (AMD EPYC).", "G₀W₀ of the host in our DFT code (12 atoms): 22 s on 16 vCPUs (AMD EPYC).", "G₀W₀ of a doped supercell in our DFT code (72 atoms): 54 s on 16 vCPUs (AMD EPYC)."]}